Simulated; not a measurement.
{"formula": "Pd8Pt2Sn", "space_group": "C2/m", "property": "optical response and colour of a metal", "method": {"name": "r²SCAN", "program": "dft", "known_error": "In our tests on 21 metals, its reflectance near 633 nm missed the measured one by 4 percentage points in the median, but by 19 to 28 in copper, TiN and AuAl₂, and in an earlier test by 38 in VN."}, "notes": ["The spectrum is that of independent particles, without local fields or spin–orbit coupling. The free electrons' damping isn't calculated, but taken as 0.1 eV. The transitions between bands are smeared by 0.1 eV, and their lifetimes, which would smooth peaks and dips, are left out.", "A reflectance is a flat surface's at normal incidence, and the colour is that of its mirror reflection in daylight. They and ε are means over polarisations. The film is free-standing and has that mean ε, and the sunlight is AM1.5G. The sphere is far smaller than the wavelength, and a value for a range is a mean over photon energy.", "The lowest plasmon is taken as the first energy at which ε₁ rises through zero with an ε₂ under 2, or under 5 if that zero is sharp. The strongest peak of energy loss can lie far higher. Over 8 eV ε₁ often grazes zero, so the plasmon can be many eV wide, and another zero could have counted. Its energy hasn't been tested against measurement."], "structure": {"cell": {"a": 14.227, "b": 3.96, "c": 6.182, "beta": 104.65}, "sites": [["Pd", "4i", 0.091, 0, 0.4523], ["Pd", "4i", 0.1827, 0, 0.9077], ["Pd", "4i", 0.3637, 0, 0.8195], ["Pd", "4i", 0.4539, 0, 0.2734], ["Pt", "4i", 0.2738, 0, 0.3673], ["Sn", "2a", 0, 0, 0]], "relaxed_in": "r²SCAN", "starting_structure": "a calculated one from the Alexandria database"}, "values": {"unscreened_plasma_energy_of_free_electrons_eV": 3.97, "least_unscreened_plasma_energy_over_polarisations_eV": 3.63, "polarisation_of_plasmon_and_onset": "in the direction in which the crystal conducts best", "lowest_plasmon_eV": 22.1, "interband_onset_eV": null, "reflectance_percent": {"450 nm": 63, "550 nm": 67, "633 nm": 71, "650 nm": 71}, "permittivity_at_633_nm": {"ε1": -15, "ε2": 19}, "interband_ε2": {"0.5 eV": 143, "0.75 eV": 81, "1 eV": 54, "1.25 eV": 38, "1.5 eV": 29, "2 eV": 18, "3 eV": 10, "5 eV": 4.9}, "plasmonic_quality_−ε1/ε2_at_633_nm": 0.77, "colour_CIELAB": {"L*": 86, "a*": 1, "b*": 4, "C*": 4}, "sunlight_absorbed_by_an_opaque_piece_percent": 27, "daylight_through_a_10_nm_film_percent": 23, "width_of_hyperbolic_range_eV": 0.0, "absorption_of_a_small_sphere_in_water_um2_per_um3": {"400 to 700 nm": 16, "700 to 1350 nm": 3.1}, "mean_interband_ε2_from_800_to_2500_nm": 62}, "ground_state": {"method": "r²SCAN", "program": "dft", "energy_above_hull_meV_per_atom": 2, "magnetic_order": "none"}, "notes_on_the_results": {"notes": ["The free electrons' plasma energy is 3.97 eV (4.2 along b, 4.1 at 37° from c and 3.6 at 23° from a). The plasmon is given for light polarised in the direction in which the crystal conducts best. That polarisation's ε₁ first rises through zero at 7.23 eV, but with an ε₂ of 3.2 that is too damped to count as a plasmon. With such a loss a zero counts only if its width is under a fifth of its energy, and this one's width is 6.41 eV. The lowest zero that is sharp, or has little loss, is the plasmon at 22.10 eV.", "For light polarised in the direction in which the crystal conducts best, the ε₂ of the transitions between bands is already over 1 at 0.3 eV, the lowest energy that is looked at, so no onset is given. A clear window, in which it stays under 1 just above the plasmon, is looked for only where the plasmon lies under 5 eV.", "At 633 nm, depending on the polarisation, the reflectance runs from 69 to 72%, a contrast of 2 points by the unrounded values.", "The absorption of a small sphere of it in water has no strong, clear peak between 0.5 and 5 eV, but rises to 93 μm² per μm³ by 5 eV. The sphere's plasmon needs ε₁ near −3.5 and a small ε₂.", "From 7.18 eV to 7.60 eV, ε₁ is negative for one polarisation and positive for another. But to count as hyperbolic it has to be larger in size than ε₂ in both, and no such range is 0.05 eV wide. Within that stretch it comes nearest at 7.33 eV, where ε is −0.11 + 3.2i along a and 0.11 + 3.2i perpendicular to the ab plane."]}, "run_times": {"this_property": ["r²SCAN single point with independent-particle optics (11 atoms, 405 k-points, 200 bands, k·p interpolation between the k-points): 72 s on 16 vCPUs (AMD EPYC)."]}}